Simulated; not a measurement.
{"formula": "Cs3GaSe3", "space_group": "P2_1/c", "property": "phonon spectrum", "method": {"name": "harmonic phonons by finite displacements in r²SCAN+rVV10", "program": "The DFT code for the forces and phonopy 4.13 for the interpolation, with our own scripts for the force constants and sums", "known_error": "In our tests of r²SCAN on insulators without moments, the highest optical frequency at Γ, without any longitudinal shift, was typically 1.3% from the measured one (91 crystals) and the entropy at 298 K 1.2% (62), with nine in ten within about 6 and 4%, but one soft polar mode was 30% too low."}, "notes": ["The force constants are from frozen waves at 8 distinct wavevectors, on a superlattice that is at least 16 Å across.", "The LO–TO splitting is from Born charges and ε∞ found by perturbation theory with r²SCAN.", "The optical frequencies at Γ are without the shift of the longitudinal modes.", "The sums over the modes are given whether or not the crystal survives to each temperature, and leave out anharmonicity and thermal expansion.", "An instability between the calculated wavevectors could be missed, as could a weak one to a uniform strain.", "The Debye temperature is that of a Debye spectrum with the same mean frequency, and can lie far from the usual one, which rests on the sound waves.", "The dispersion's lines are in the reciprocal axes of the conventional cell, and run from Γ up to the wave that doubles the primitive cell. A point with * is interpolated, which is least sure for the lowest branches, and can make a real mode imaginary. At ζ = 0 the longitudinal modes have their shift for that direction.", "Wavevectors q are in the reciprocal axes of the conventional cell.", "The remaining notes are on the crystal's structure and ground state.", "The gap in r²SCAN+rVV10 is typically 20 to 30% too narrow, by our tests."], "structure": {"cell": {"a": 8.475, "b": 13.57, "c": 11.113, "beta": 125.89}, "sites": [["Cs", "4e", 0.1198, 0.1274, 0.4903], ["Cs", "4e", 0.1434, 0.0813, 0.8838], ["Cs", "4e", 0.3719, 0.6885, 0.5846], ["Ga", "4e", 0.4299, 0.0583, 0.3392], ["Se", "4e", 0.147, 0.1608, 0.1956], ["Se", "4e", 0.3643, 0.6065, 0.8925], ["Se", "4e", 0.3896, 0.5592, 0.2632]], "relaxed_in": "r²SCAN+rVV10", "starting_structure": "a calculated one from the Materials Project"}, "values": {"has_imaginary_modes": false, "highest_frequency_cm-1": 267, "optical_frequencies_at_gamma_cm-1": [18, 25, 29, 30, 32, 33, 34, 38, 38, 40, 44, 44, 44, 46, 47, 48, 48, 50, 50, 50, 52, 53, 54, 56, 57, 60, 60, 61, 62, 63, 64, 66, 69, 69, 70, 70, 70, 72, 72, 76, 76, 80, 81, 84, 85, 87, 88, 93, 94, 95, 95, 99, 100, 104, 105, 116, 116, 118, 120, 120, 120, 128, 128, 134, 135, 175, 176, 185, 187, 194, 195, 214, 218, 232, 243, 245, 248, 248, 250, 253, 257], "highest_longitudinal_frequency_at_gamma_cm-1": 267, "frequencies_at_zone_boundary_cm-1": {"q = (0, 1/2, 0)": [12, 12, 17, 17, 26, 26, 30, 30, 36, 36, 37, 37, 40, 40, 44, 44, 46, 46, 48, 48, 49, 49, 53, 53, 54, 54, 56, 56, 58, 58, 61, 61, 63, 63, 69, 69, 69, 69, 70, 70, 73, 73, 75, 75, 85, 85, 87, 87, 88, 88, 95, 95, 96, 96, 100, 100, 105, 105, 116, 116, 119, 119, 120, 120, 128, 128, 135, 135, 175, 175, 186, 186, 195, 195, 216, 216, 243, 243, 247, 247, 251, 251, 255, 255], "q = (1/2, 0, 0)": [16, 22, 23, 26, 28, 28, 30, 32, 32, 33, 36, 36, 38, 42, 44, 44, 45, 46, 47, 47, 49, 49, 50, 53, 53, 55, 58, 59, 59, 61, 64, 66, 66, 66, 66, 68, 68, 70, 71, 72, 73, 73, 78, 79, 79, 79, 81, 83, 86, 86, 94, 94, 95, 95, 101, 103, 103, 103, 116, 117, 119, 119, 120, 122, 128, 129, 134, 134, 176, 176, 186, 187, 195, 195, 217, 219, 234, 236, 247, 250, 254, 256, 259, 260], "q = (0, 0, 1/2)": [19, 19, 25, 25, 29, 29, 31, 31, 36, 36, 37, 37, 40, 40, 42, 42, 45, 45, 48, 48, 50, 50, 51, 51, 54, 54, 55, 55, 58, 58, 60, 60, 64, 64, 66, 66, 69, 69, 73, 73, 76, 76, 78, 78, 80, 80, 83, 83, 87, 87, 92, 92, 94, 94, 102, 102, 103, 103, 116, 116, 120, 120, 121, 121, 130, 130, 136, 136, 176, 176, 187, 187, 195, 195, 226, 226, 237, 237, 248, 248, 250, 250, 256, 256], "q = (1/2, 0, 1/2)": [19, 19, 25, 25, 31, 31, 36, 36, 36, 36, 38, 38, 38, 38, 42, 42, 44, 44, 46, 46, 49, 49, 52, 52, 54, 54, 56, 56, 58, 58, 60, 60, 62, 62, 67, 67, 70, 70, 71, 71, 73, 73, 79, 79, 80, 80, 85, 85, 89, 89, 92, 92, 96, 96, 99, 99, 103, 103, 116, 116, 119, 119, 121, 121, 131, 131, 134, 134, 175, 175, 186, 186, 195, 195, 215, 215, 237, 237, 248, 248, 254, 254, 262, 262], "q = (1/2, 1/2, 0)": [22, 22, 26, 26, 28, 28, 31, 31, 33, 33, 36, 36, 40, 40, 41, 41, 45, 45, 47, 47, 50, 50, 52, 52, 54, 54, 58, 58, 60, 60, 62, 62, 65, 65, 68, 68, 70, 70, 72, 72, 74, 74, 77, 77, 80, 80, 84, 84, 86, 86, 93, 93, 95, 95, 102, 102, 103, 103, 117, 117, 119, 119, 121, 121, 128, 128, 134, 134, 176, 176, 187, 187, 195, 195, 218, 218, 234, 234, 249, 249, 256, 256, 258, 258], "q = (1/2, 1/2, 1/2)": [23, 23, 24, 24, 27, 27, 34, 34, 35, 35, 40, 40, 41, 41, 42, 42, 45, 45, 46, 46, 49, 49, 52, 52, 54, 54, 55, 55, 57, 57, 62, 62, 63, 63, 67, 67, 70, 70, 70, 70, 75, 75, 77, 77, 78, 78, 86, 86, 89, 89, 93, 93, 96, 96, 99, 99, 103, 103, 117, 117, 119, 119, 121, 121, 131, 131, 135, 135, 175, 175, 186, 186, 195, 195, 216, 216, 237, 237, 247, 247, 257, 257, 259, 259], "q = (0, 1/2, 1/2)": [24, 24, 24, 24, 30, 30, 32, 32, 32, 32, 38, 38, 39, 39, 42, 42, 46, 46, 49, 49, 49, 49, 52, 52, 54, 54, 54, 54, 58, 58, 60, 60, 64, 64, 66, 66, 70, 70, 71, 71, 77, 77, 78, 78, 79, 79, 82, 82, 88, 88, 93, 93, 94, 94, 102, 102, 103, 103, 117, 117, 120, 120, 121, 121, 129, 129, 136, 136, 176, 176, 187, 187, 195, 195, 222, 222, 240, 240, 248, 248, 251, 251, 255, 255]}, "dispersion_cm-1": {"(ζ, 0, 0)": {"ζ = 0": [0, 0, 0, 18, 25, 29, 30, 32, 33, 34, 38, 38, 40, 44, 44, 45, 46, 48, 48, 48, 50, 50, 50, 52, 53, 55, 57, 57, 60, 60, 61, 63, 63, 64, 66, 69, 70, 70, 70, 70, 72, 73, 76, 77, 81, 81, 85, 87, 88, 91, 93, 94, 95, 96, 99, 104, 104, 105, 116, 116, 118, 120, 120, 124, 128, 128, 134, 135, 175, 176, 186, 187, 194, 195, 218, 219, 232, 243, 245, 248, 248, 253, 257, 263], "ζ = 1/4*": [12, 13, 25, 28, 29, 30, 32, 34, 34, 35, 38, 39, 39, 41, 42, 43, 43, 45, 46, 47, 48, 50, 51, 52, 52, 54, 54, 56, 58, 58, 60, 64, 64, 65, 68, 69, 70, 70, 70, 71, 73, 75, 77, 77, 80, 82, 84, 87, 87, 88, 94, 94, 95, 96, 100, 101, 104, 105, 115, 116, 119, 119, 120, 123, 128, 129, 134, 135, 176, 176, 186, 187, 195, 195, 218, 219, 234, 237, 248, 249, 251, 254, 258, 261], "ζ = 1/2": [16, 22, 23, 26, 28, 28, 30, 32, 32, 33, 36, 36, 38, 42, 44, 44, 45, 46, 47, 47, 49, 49, 50, 53, 53, 55, 58, 59, 59, 61, 64, 66, 66, 66, 66, 68, 68, 70, 71, 72, 73, 73, 78, 79, 79, 79, 81, 83, 86, 86, 94, 94, 95, 95, 101, 103, 103, 103, 116, 117, 119, 119, 120, 122, 128, 129, 134, 134, 176, 176, 186, 187, 195, 195, 217, 219, 234, 236, 247, 250, 254, 256, 259, 260]}, "(0, ζ, 0)": {"ζ = 0": [0, 0, 0, 19, 28, 29, 30, 32, 33, 34, 38, 39, 40, 44, 45, 45, 46, 47, 48, 48, 50, 50, 50, 52, 53, 54, 56, 57, 60, 60, 61, 62, 63, 64, 66, 69, 69, 70, 70, 71, 72, 73, 76, 76, 80, 84, 85, 87, 88, 93, 94, 95, 95, 96, 100, 101, 104, 105, 116, 116, 118, 120, 120, 120, 128, 129, 134, 135, 175, 176, 185, 187, 194, 195, 214, 218, 243, 243, 245, 248, 250, 252, 253, 257], "ζ = 1/4*": [6, 9, 14, 17, 24, 29, 30, 32, 34, 35, 38, 39, 40, 41, 43, 45, 47, 47, 47, 48, 49, 50, 52, 53, 53, 54, 56, 57, 58, 60, 61, 62, 63, 64, 68, 69, 69, 70, 71, 71, 73, 74, 75, 76, 83, 85, 85, 87, 88, 91, 94, 95, 96, 96, 100, 101, 105, 105, 116, 116, 119, 120, 120, 120, 128, 129, 134, 135, 175, 176, 186, 187, 194, 195, 215, 217, 243, 243, 246, 248, 250, 251, 254, 256], "ζ = 1/2": [12, 12, 17, 17, 26, 26, 30, 30, 36, 36, 37, 37, 40, 40, 44, 44, 46, 46, 48, 48, 49, 49, 53, 53, 54, 54, 56, 56, 58, 58, 61, 61, 63, 63, 69, 69, 69, 69, 70, 70, 73, 73, 75, 75, 85, 85, 87, 87, 88, 88, 95, 95, 96, 96, 100, 100, 105, 105, 116, 116, 119, 119, 120, 120, 128, 128, 135, 135, 175, 175, 186, 186, 195, 195, 216, 216, 243, 243, 247, 247, 251, 251, 255, 255]}, "(0, 0, ζ)": {"ζ = 0": [0, 0, 0, 18, 25, 29, 30, 32, 33, 34, 38, 38, 40, 44, 44, 45, 46, 47, 48, 48, 50, 50, 50, 52, 53, 54, 56, 57, 60, 60, 61, 63, 64, 64, 66, 69, 70, 70, 70, 70, 72, 73, 76, 77, 80, 81, 85, 87, 88, 89, 93, 94, 95, 97, 99, 102, 104, 105, 116, 116, 118, 120, 120, 121, 128, 133, 134, 135, 175, 176, 186, 187, 194, 195, 218, 230, 232, 245, 248, 248, 249, 252, 253, 257], "ζ = 1/4*": [12, 13, 22, 22, 27, 29, 31, 32, 34, 35, 36, 37, 39, 41, 42, 44, 44, 46, 47, 48, 48, 50, 51, 52, 54, 55, 56, 57, 58, 59, 60, 61, 63, 64, 67, 68, 70, 70, 70, 72, 74, 74, 77, 78, 80, 81, 82, 86, 87, 88, 93, 93, 95, 96, 100, 101, 104, 105, 116, 116, 119, 119, 121, 121, 129, 131, 136, 136, 176, 176, 187, 187, 195, 195, 221, 229, 234, 242, 247, 249, 249, 250, 255, 256], "ζ = 1/2": [19, 19, 25, 25, 29, 29, 31, 31, 36, 36, 37, 37, 40, 40, 42, 42, 45, 45, 48, 48, 50, 50, 51, 51, 54, 54, 55, 55, 58, 58, 60, 60, 64, 64, 66, 66, 69, 69, 73, 73, 76, 76, 78, 78, 80, 80, 83, 83, 87, 87, 92, 92, 94, 94, 102, 102, 103, 103, 116, 116, 120, 120, 121, 121, 130, 130, 136, 136, 176, 176, 187, 187, 195, 195, 226, 226, 237, 237, 248, 248, 250, 250, 256, 256]}}, "density_of_states": {"bin_width_cm-1": 20, "percent_of_modes": [2, 14, 20, 18, 12, 9, 7, 0, 2, 5, 2, 3, 7, 0]}, "mean_frequency_cm-1": 99, "mean_frequency_by_element_cm-1": {"Cs": 55, "Ga": 174, "Se": 117}, "debye_temperature_of_the_mean_frequency_K": 189, "widest_gap_cm-1": 39, "branch_groups": [{"branches": 58, "range_cm-1": [0, 105], "kinetic_energy_percent": {"Cs": 61, "Se": 34}}, {"branches": 10, "range_cm-1": [115, 136], "kinetic_energy_percent": {"Se": 75, "Ga": 18}}, {"branches": 2, "range_cm-1": [175, 176], "kinetic_energy_percent": {"Se": 61, "Ga": 38}}, {"branches": 2, "range_cm-1": [185, 187], "kinetic_energy_percent": {"Se": 95}}, {"branches": 2, "range_cm-1": [194, 195], "kinetic_energy_percent": {"Se": 97}}, {"branches": 10, "range_cm-1": [214, 267], "kinetic_energy_percent": {"Ga": 62, "Se": 38}}], "zero_point_energy_meV_per_atom": 18.3, "vibrational_free_energy_meV_per_atom": {"50 K": 16, "100 K": 6, "200 K": -28, "298 K": -73, "600 K": -258, "1000 K": -562}, "vibrational_entropy_J_per_K_mol_atoms": {"50 K": 12.0, "100 K": 24.3, "200 K": 39.8, "298 K": 49.3, "600 K": 66.5, "1000 K": 79.2}, "isochoric_heat_capacity_J_per_K_mol_atoms": {"50 K": 14.8, "100 K": 20.5, "200 K": 23.5, "298 K": 24.3, "600 K": 24.8, "1000 K": 24.9}, "isochoric_specific_heat_at_298_K_J_per_g_K": 0.241, "mean_on_site_force_constant_N_per_m": {"Cs": 28, "Ga": 150, "Se": 81}, "rms_displacement_along_one_axis_at_298_K_Å": {"Cs": 0.18, "Ga": 0.134, "Se": 0.156}, "rms_displacement_along_one_axis_at_0_K_Å": {"Cs": 0.052, "Ga": 0.046, "Se": 0.052}, "rms_displacement_by_axis_at_298_K_Å": {"Cs": {"a": 0.181, "b": 0.191, "c": 0.18}, "Ga": {"a": 0.136, "b": 0.135, "c": 0.137}, "Se": {"a": 0.158, "b": 0.165, "c": 0.153}}}, "ground_state": {"method": "r²SCAN+rVV10", "program": "dft", "energy_above_hull_meV_per_atom": 0, "magnetic_order": "none"}, "notes_on_the_results": {"notes": ["The zone's boundary is listed only where a wave doubles the cell. The softest mode there has 56% of its kinetic energy on Cs, 34% on Se and 10% on Ga."]}, "run_times": {"this_property": ["r²SCAN+rVV10 single point, 191 runs: from 15 s (28 atoms, 24 k-points) to 2.7 min (56 atoms, 12 k-points) on 16 vCPUs, summing to 3.2 h.", "r²SCAN DFPT permittivity and Born charges with their ground state (28 atoms, 20 k-points, further k-points of its own for the field's response): 64 s on 16 vCPUs (AMD EPYC).", "phonopy, phonon spectrum and thermal properties from given force constants (28 atoms): 5 s on 4 vCPUs (AMD EPYC).", "phonopy, phonon density of states from given force constants (28 atoms): 2 s on 4 vCPUs (AMD EPYC).", "phonopy, phonon dispersion from given force constants (28 atoms): 2 s on 4 vCPUs (AMD EPYC).", "Together these used 51 vCPU-hours."]}}